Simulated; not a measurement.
{"formula": "TiSnF6", "space_group": "P2/c", "property": "refractive index and optical absorption", "method": {"name": "r²SCAN+rVV10 by independent particles, moved to HSE06's gap, without excitons, local fields, phonons or spin–orbit coupling", "program": "dft", "known_error": "In our tests on 54 crystals with direct gaps over 1.2 eV, it missed the refractive index measured below the gap by 3% on average, while Abbe numbers were about a quarter too high, and absorption near the edge was often only half the measured."}, "notes": ["Local fields would lower the index and the absorption most for light polarised perpendicular to its layers. In our tests on four layered semiconductors, that index less the one within the layers was 0.2 to 0.6 too high, so a large birefringence may be half the real one, and a small one many times too small or of the wrong sign.", "The onsets share the error of HSE06's gap. We have no test on such crystals, and in our tests on other compounds of early transition metals HSE06 was usually wider than the measured gap, mostly an edge of absorption, by 0.4 to 1.0 eV.", "Coordinates of k are in the reciprocal axes of the conventional cell.", "The remaining notes are on the crystal's structure and ground state.", "The gap of a halide in r²SCAN+rVV10 is typically 25 to 35% too narrow, by our tests."], "caution": "The crystal's structure or ground state is in some doubt; see the notes after the results.", "structure": {"cell": {"a": 6.61, "b": 5.422, "c": 9.391, "beta": 133.08}, "sites": [["Ti", "2e", 0, 0.0433, 0.25], ["Sn", "2f", 0.5, 0.3472, 0.25], ["F", "4g", 0.1638, 0.2719, 0.4401], ["F", "4g", 0.1715, 0.2149, 0.938], ["F", "4g", 0.3102, 0.0434, 0.2719]], "relaxed_in": "r²SCAN+rVV10", "starting_structure": "a guess, made by putting other elements into another crystal's structure, and relaxing or resizing it with learned potentials"}, "values": {"refractive_index_at_long_wavelengths": 1.69, "electronic_permittivity": 2.84, "refractive_index_at_589_nm": 1.72, "refractive_index_at_589_nm_by_polarisation": {"at 12° from a": 1.7, "along b": 1.71, "at 32° from c": 1.75}, "birefringence_at_long_wavelengths": 0.05, "birefringence_at_589_nm": 0.05, "abbe_number": 28, "onset_of_direct_absorption_at_1_per_μm_eV": 4.42, "onset_above_band_gap_eV": 0.1, "onset_of_direct_absorption_at_10_per_μm_eV": 4.6, "direct_absorption_at_589_nm_per_μm": 0, "efficiency_of_an_ideal_solar_cell_0.5_μm_thick_by_direct_absorption_percent": 0.0}, "ground_state": {"method": "r²SCAN+rVV10", "program": "dft", "energy_above_hull_meV_per_atom": 31, "magnetic_order": "none"}, "notes_on_the_results": {"notes": ["Every transition is moved up by 1.07 eV, which makes the least direct gap 4.33 eV, as in HSE06. That is also its band gap.", "The transition across r²SCAN+rVV10's least direct gap, at the zone-boundary point k = (0, 0.5, 0), is forbidden or nearly so: its Kane energy 2|p|²/m is under 0.01 eV. The first transition at that point whose mean Kane energy is 1 eV or more lies 2.12 eV higher.", "Some polarisation reaches 1 per μm at 4.40 eV, and at 4.54 eV all of them do, a spread of 0.14 eV. The first polarisation lies at 17° from a and the last at 62° from c, 88° apart.", "Up to 11 eV, the mean ε₂, smoothed by 0.1 eV, has peaks of 1.3 at 4.7 eV, 7.2 at 7.0 eV, 2.9 at 9.6 eV and 2.7 at 10.8 eV.", "The remaining notes are on the crystal's structure and ground state.", "The crystal lies 31 meV per atom above another structure of this formula, one from our own calculations in space group P-1."]}, "run_times": {"this_property": ["HSE06 single point with band energies (16 atoms, 24 k-points, bands at 6 k-points): 11 s on 16 vCPUs (AMD EPYC).", "r²SCAN+rVV10 single point with independent-particle optics (16 atoms, 75 k-points, 130 bands, k·p interpolation between the k-points): 54 s on 4 vCPUs (Intel Xeon).", "r²SCAN+rVV10 single point with independent-particle optics (16 atoms, 75 k-points, 1 k-point for the optics, 37 empty bands): 31 s on 4 vCPUs (Intel Xeon).", "Together these used 8.6 vCPU-minutes."]}}